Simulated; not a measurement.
{"formula": "BaAgSeF", "space_group": "P4/nmm", "property": "Seebeck coefficient against doping and temperature", "of": {"carriers": "electrons"}, "method": {"name": "Boltzmann equation at a constant relaxation time, on r²SCAN's bands with spin–orbit coupling", "program": "The DFT code and BoltzTraP2 26.3.1", "known_error": "In our only tests with gaps over 1 eV in r²SCAN, on three oxides and TiCoSb, whose gaps reach 2.2 eV, it fell short of all 14 measured coefficients, typically by a third. Our checks add no k-points between the lines that a note describes, so a value can occasionally be off by several times what they show, above all where many bands cross near an edge, as in a supercell."}, "notes": ["Each mass is that of one parabolic band with as many electrons and the same conductivity or Seebeck coefficient.", "The values without an axis are for grains of all orientations side by side.", "While one sign of carrier conducts, the coefficient depends on how the relaxation time changes with energy, and not on its length. The second set of values has scattering in proportion to the density of states, which in doped crystals missed measurements by more, nearly always falling short, and sometimes had the wrong sign.", "The highest power factor is sought among the dopings of 10¹⁷ to 10²¹ per cm³ that give the coefficient the carriers' own sign, and leave the Fermi level within 0.5 eV of the gap.", "Doping only moves the Fermi level in the static crystal's bands, which is crude at 10²¹ per cm³. Phonon drag and polarons are left out, and whether the crystal can be so doped or so heated isn't calculated.", "The remaining notes are on the crystal's structure and ground state.", "r²SCAN puts Cu's and Ag's filled d levels too high, so such a compound's gap is typically 0.6 to 1.1 eV too narrow, and can close."], "caution": "Some of these results are doubtful; see the notes after them.", "structure": {"origin_choice": 2, "cell": {"a": 4.354, "c": 9.489}, "sites": [["Ag", "2a", 0.75, 0.25, 0], ["Ba", "2c", 0.25, 0.25, 0.3411], ["Se", "2c", 0.25, 0.25, 0.8185], ["F", "2b", 0.75, 0.25, 0.5]], "relaxed_in": "r²SCAN", "starting_structure": "a calculated one from the Materials Project"}, "values": {"net_doping_per_cm3": [1e+18, 1e+19, 1e+20, 1e+21], "seebeck_coefficient_microvolt_per_K": {"300 K": [-357, -172, -51, null], "600 K": [-449, -256, -97, null], "900 K": [-505, -310, -135, null]}, "seebeck_coefficient_with_scattering_by_density_of_states_microvolt_per_K": {"300 K": [-308, -128, -22, null], "600 K": [-394, -202, -48, null], "900 K": [-444, -249, -75, null]}, "seebeck_coefficient_by_axis_microvolt_per_K": {"a": {"300 K": [-356, -172, -51, null], "600 K": [-449, -256, -98, null], "900 K": [-507, -312, -139, null]}, "c": {"300 K": [-358, -173, -50, null], "600 K": [-449, -255, -93, null], "900 K": [-500, -304, -124, null]}}, "conductivity_over_relaxation_time_1e18_per_ohm_m_s": {"300 K": [0.078, 0.76, 6.3, null], "600 K": [0.071, 0.7, 6.0, null], "900 K": [0.064, 0.63, 5.5, null]}, "conductivity_over_relaxation_time_by_axis_1e18_per_ohm_m_s": {"a": {"300 K": [0.086, 0.84, 6.9, null], "600 K": [0.078, 0.77, 6.6, null], "900 K": [0.07, 0.69, 6.1, null]}, "c": {"300 K": [0.062, 0.61, 5.1, null], "600 K": [0.057, 0.56, 4.8, null], "900 K": [0.051, 0.5, 4.3, null]}}, "undoped_seebeck_coefficient_microvolt_per_K": {"900 K": -481}, "undoped_seebeck_coefficient_with_scattering_by_density_of_states_microvolt_per_K": {"900 K": -899}, "undoped_seebeck_coefficient_by_axis_microvolt_per_K": {"a": {"900 K": -344}, "c": {"900 K": -1028}}, "undoped_conductivity_over_relaxation_time_1e18_per_ohm_m_s": {"900 K": 0.00017}, "undoped_conductivity_over_relaxation_time_by_axis_1e18_per_ohm_m_s": {"a": {"900 K": 0.0002}, "c": {"900 K": 0.0001}}, "undoped_carriers_of_each_sign_per_cm3": {"900 K": 2000000000000000.0}, "fermi_level_above_the_conduction_band_bottom_eV": {"300 K": [-0.04, 0.03, 0.2, null], "600 K": [-0.14, -0.01, 0.19, null], "900 K": [-0.27, -0.08, 0.16, null]}, "conductivity_mass_in_electron_masses": {"300 K": [0.36, 0.37, 0.45, null], "600 K": [0.4, 0.4, 0.47, null], "900 K": [0.44, 0.45, 0.51, null]}, "seebeck_mass_in_electron_masses": {"300 K": [0.34, 0.35, 0.37, null], "600 K": [0.35, 0.36, 0.37, null], "900 K": [0.36, 0.37, 0.38, null]}, "highest_power_factor_over_relaxation_time_1e10_W_per_m_K2_s": {"300 K": 2.3, "600 K": 6.1, "900 K": 10}, "doping_at_that_power_factor_per_cm3": {"300 K": 2e+19, "600 K": 5e+19, "900 K": 8e+19}, "seebeck_coefficient_at_that_power_factor_microvolt_per_K": {"300 K": -135, "600 K": -142, "900 K": -153}, "gap_of_these_bands_eV": 1.67}, "ground_state": {"method": "r²SCAN", "program": "dft", "energy_above_hull_meV_per_atom": 0, "magnetic_order": "none"}, "notes_on_the_results": {"notes": ["The bands have a gap of 1.67 eV, against a gap of 1.75 eV without spin–orbit coupling.", "Within 0.3 eV of their bottom, the conduction bands have minima at Γ (one valley).", "The sums count the calculated bands' states within 1.2 eV of the band edges, with BoltzTraP2's limit on the Fermi function's argument (fd._FD_XMAX) set to 60. For the second set, our script finds the mean squared velocity at each energy in bins of 0.005 meV, on up to eight randomly shifted k-meshes.", "BoltzTraP2 interpolated the bands from 181 k-points that symmetry leaves distinct, and misses further points near the edges by about 1 meV. The crystal's lattice planes lie up to 9.5 Å apart, so each k-point near a band edge was put on a line of 12 across the zone, at right angles to those planes. As a check, the sums were repeated with lines of half as many, and with a Fourier series that is smoother from one line to the next, each time with other random shifts. That changes the given tables of Seebeck coefficients and conductivities by 1% or less, with a coefficient's size taken as at least 86 μV/K and at most 500.", "The undoped values hang on the gap, and the coefficient above all on the assumption that electrons and holes have the same relaxation time. At 900 K they hold only for a perfect crystal, since a real one's defects can outnumber so few carriers. At 300 and 600 K so few carriers cross the gap that they aren't given.", "A null Seebeck coefficient at one doping is where the Fermi level would lie over 0.5 eV beyond the gap, which wasn't calculated."]}, "run_times": {"this_property": ["r²SCAN+SOC single point with band energies, 3 runs (8 atoms, 64 k-points): from 14 s (bands at 33 k-points) to 16 s (bands at 52 k-points) on 16 vCPUs (AMD EPYC), summing to 45 s.", "r²SCAN+SOC single point with band energies (8 atoms, 64 k-points, bands at 94 k-points): 2.0 min on 4 vCPUs (Intel Xeon).", "BoltzTraP2, band interpolation and Boltzmann transport, 3 runs (8 atoms, 6 bands): from 12 s to 20 s (both of those: 181 irreducible k-points) on 4 vCPUs (Intel Xeon), summing to 47 s.", "BoltzTraP2, band interpolation and search for valleys (8 atoms, 6 bands, 93 irreducible k-points): 2 s on 4 vCPUs (AMD EPYC).", "Together these used 23 vCPU-minutes."]}}